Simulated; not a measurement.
{"formula": "Lu(CH3ON)2(HCO2)3", "space_group": "C2", "property": "Pockels effect", "method": {"name": "r²SCAN perturbation theory for χ⁽²⁾, the Raman tensors, the Born charges and the vibrations at Γ, in a clamped cell at 0 K and at low optical frequency", "program": "The DFT code, with our own scripts for combining those by Veithen, Gonze and Ghosez's formula", "known_error": "The error of these figures isn't known, since our tests against measurement counted no such run."}, "notes": ["The groups that contain hydrogen are held in one orientation here. In a real crystal such groups often turn or are disordered, which can average their share of the effect away.", "The remaining notes are on the crystal's structure and ground state.", "Another structure of this formula may hold other molecules, as an isomer does, and then isn't a form of the same compound.", "The gap in r²SCAN is typically 20 to 30% too narrow, by our tests."], "caution": "The crystal's structure or ground state is in some doubt; see the notes after the results.", "values": {"largest_r_pm_per_V": null, "largest_n3r_pm_per_V": null, "largest_n3r_over_the_permittivity_along_the_field_pm_per_V": null}, "structure": {"cell": {"a": 11.142, "b": 7.02, "c": 6.472, "beta": 108.87}, "sites": [["N", "4c", 0.151, 0, 0.9665], ["H", "2a", 0, 0.3938, 0], ["H", "4c", 0.0089, 0.0236, 0.6787], ["H", "4c", 0.1245, 0.8623, 0.9706], ["H", "4c", 0.1867, 0.8456, 0.3822], ["H", "4c", 0.2208, 0.0586, 0.094], ["Lu", "2b", 0, 0.4818, 0.5], ["C", "2a", 0, 0.5492, 0], ["C", "4c", 0.0873, 0.1008, 0.7954], ["C", "4c", 0.2378, 0.7782, 0.5399], ["O", "4c", 0.0037, 0.6335, 0.83], ["O", "4c", 0.111, 0.2695, 0.7627], ["O", "4c", 0.1478, 0.3156, 0.3708], ["O", "4c", 0.1743, 0.6672, 0.6187]], "relaxed_in": "r²SCAN", "starting_structure": "a measured one from the Crystallography Open Database"}, "ground_state": {"method": "r²SCAN", "program": "dft", "energy_above_hull_meV_per_atom": 119, "magnetic_order": "none"}, "notes_on_the_results": {"notes": ["This run failed a check, so its figures are only in these notes, as calculated, and aren't given as values. The polar vibrations' springs are so weak, above all that of the one at 77 cm⁻¹, that an error of 0.06 eV/Å² in the force constants could change the result by more than a quarter. That vibration's kinetic energy is 46% N, 19% C, 12% H, 12% Lu and 11% O.", "The electrons' response keeps r²SCAN's own gap, which is about 5.1 eV on its k-mesh, though a mesh can miss the band edges. The cell is clamped, as above its acoustic resonances, so the part that a piezoelectric strain adds is left out.", "r in pm/V, with its electrons' and its ions' parts in brackets, and x along a, y along b and z normal to both: r₆₁ = +3.43 (−0.21, +3.63), r₄₃ = +2.28 (−0.08, +2.36), r₄₁ = −1.62 (+0.01, −1.62), r₃₂ = +1.31 (−0.08, +1.39), r₁₂ = −1.16 (−0.21, −0.95), r₅₂ = −1.08 (+0.01, −1.09), and the other independent entries are smaller.", "The largest coefficient for any polarisation of the light and direction of the field is 3.81 pm/V, for light polarised at θ = 76° from z and φ = 133° from x, and a field at θ = 87° from z and φ = 8° from x. The clamped permittivity along that field is 7.19.", "Of that coefficient, taken as positive, the electrons give −0.18 pm/V and the ions +3.99. The ions' largest parts come from the vibrations at 77 cm⁻¹ (+2.29 pm/V, with its kinetic energy 46% on N, 19% on C, 12% on H, 12% on Lu and 11% on O) and 143 cm⁻¹ (+0.56 pm/V, with 34% on C, 31% on O and 19% on H). An assumed error of 0.06 eV/Å² in the force constants could change the largest r by about 1.45 pm/V.", "The electrons' refractive index n at low frequency is 1.581 for light polarised at θ = 71° from z and φ = 180° from x; 1.620 along b; 1.627 at θ = 19° from z and φ = 0° from x (x lies along a, and z is normal to a and b). A field E changes the refractive index n by −n³rE/2.", "The product n³r reaches 15.6 pm/V, for about the same light and field as r.", "The ratio of n³r to the clamped permittivity along the field reaches 2.33 pm/V, for light polarised at θ = 85° from z and φ = 45° from x, and a field at θ = 60° from z and φ = −31° from x. There n is 1.604, the clamped permittivity is 6.26, and r is 3.53 pm/V, of which the electrons give −0.12 pm/V and the ions +3.65. The ions' largest parts come from the vibrations at 77 cm⁻¹ (+1.07 pm/V, with its kinetic energy 46% on N, 19% on C, 12% on H, 12% on Lu and 11% on O) and 143 cm⁻¹ (+1.05 pm/V, with 34% on C, 31% on O and 19% on H). An assumed error of 0.06 eV/Å² in the force constants could change the r in the largest n³r over the permittivity by about 1.17 pm/V.", "The remaining notes are on the crystal's structure and ground state.", "Another structure of this formula, a measured one (COD 4512642) in space group C222_1, lies 7 meV per atom below the crystal."]}, "run_times": {"this_property": ["r²SCAN DFPT Raman tensors and χ⁽²⁾ with their ground state (25 atoms, 3×3×3 k-mesh, further k-points of its own for the field's response): 32 s on 16 vCPUs (Intel Xeon).", "r²SCAN DFPT Γ-point phonons, permittivity and Born charges with their ground state (25 atoms, 48 k-points, further k-points of its own for the field's response): 75 s on 16 vCPUs (Intel Xeon).", "Together these used 29 vCPU-minutes."]}}